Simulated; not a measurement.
{"formula": "PdCl2", "space_group": "P2_1/c", "property": "Seebeck coefficient against doping and temperature", "of": {"carriers": "electrons"}, "method": {"name": "Boltzmann equation at a constant relaxation time, on HSE06's bands with spin–orbit coupling, as our own script fitted them to its levels and r²SCAN's", "program": "The DFT code and BoltzTraP2 26.3.1", "known_error": "In our tests on 16 doped crystals with gaps under 1 eV in r²SCAN, it missed 66 measured coefficients by 20 μV/K in the median, and nine in ten by under 70."}, "notes": ["BoltzTraP2 interpolated the bands from 377 k-points that symmetry leaves distinct, and misses further points near the edges by about 1 meV.", "Each mass is that of one parabolic band with as many electrons and the same conductivity or Seebeck coefficient.", "The values without an axis are for grains of all orientations side by side. In so low a symmetry the axes are the conductivity's principal ones, which are found anew at each doping and temperature.", "While one sign of carrier conducts, the coefficient depends on how the relaxation time changes with energy, and not on its length. The second set of values has scattering in proportion to the density of states, which in doped crystals missed measurements by more, nearly always falling short, and sometimes had the wrong sign.", "The highest power factor is sought among the dopings of 10¹⁷ to 10²¹ per cm³ that give the coefficient the carriers' own sign, and leave the Fermi level within 0.5 eV of the gap.", "Doping only moves the Fermi level in the static crystal's bands, which is crude at 10²¹ per cm³. Phonon drag and polarons are left out, and whether the crystal can be so doped or so heated isn't calculated."], "caution": "The crystal's structure or ground state is in some doubt; see the notes after the results.", "structure": {"cell": {"a": 5.518, "b": 3.83, "c": 6.456, "beta": 107.63}, "sites": [["Pd", "2a", 0, 0, 0], ["Cl", "4e", 0.2575, 0.243, 0.8145]], "relaxed_in": "r²SCAN+rVV10", "starting_structure": "a calculated one from the Materials Project"}, "values": {"net_doping_per_cm3": [1e+18, 1e+19, 1e+20, 1e+21], "seebeck_coefficient_microvolt_per_K": {"300 K": [-524, -328, -150, -47], "600 K": [-622, -425, -234, -91], "900 K": [-684, -486, -292, -127]}, "seebeck_coefficient_with_scattering_by_density_of_states_microvolt_per_K": {"300 K": [-463, -269, -100, -17], "600 K": [-557, -360, -172, -37], "900 K": [-613, -415, -222, -60]}, "seebeck_coefficient_by_axis_microvolt_per_K": {"best conducting": {"300 K": [-524, -328, -149, -49], "600 K": [-623, -425, -235, -93], "900 K": [-686, -488, -294, -131]}, "second": {"300 K": [-524, -328, -150, -45], "600 K": [-621, -423, -232, -87], "900 K": [-680, -482, -287, -121]}, "third": {"300 K": [-523, -327, -150, -46], "600 K": [-625, -427, -237, -89], "900 K": [-685, -487, -293, -125]}}, "conductivity_over_relaxation_time_1e18_per_ohm_m_s": {"300 K": [0.038, 0.38, 3.6, 27], "600 K": [0.033, 0.33, 3.2, 26], "900 K": [0.029, 0.29, 2.8, 24]}, "conductivity_over_relaxation_time_by_axis_1e18_per_ohm_m_s": {"best conducting": {"300 K": [0.061, 0.6, 5.8, 43], "600 K": [0.053, 0.53, 5.1, 42], "900 K": [0.047, 0.47, 4.6, 39]}, "second": {"300 K": [0.033, 0.33, 3.1, 22], "600 K": [0.029, 0.29, 2.8, 21], "900 K": [0.025, 0.25, 2.4, 20]}, "third": {"300 K": [0.02, 0.2, 1.9, 15], "600 K": [0.018, 0.18, 1.7, 14], "900 K": [0.016, 0.15, 1.5, 13]}}, "fermi_level_above_the_conduction_band_bottom_eV": {"300 K": [-0.09, -0.03, 0.05, 0.23], "600 K": [-0.25, -0.12, 0.01, 0.21], "900 K": [-0.42, -0.25, -0.06, 0.19]}, "conductivity_mass_in_electron_masses": {"300 K": [0.75, 0.75, 0.79, 1.1], "600 K": [0.85, 0.85, 0.88, 1.1], "900 K": [0.97, 0.97, 1.0, 1.2]}, "seebeck_mass_in_electron_masses": {"300 K": [1.3, 1.3, 1.3, 1.6], "600 K": [1.4, 1.4, 1.4, 1.6], "900 K": [1.5, 1.5, 1.5, 1.6]}, "highest_power_factor_over_relaxation_time_1e10_W_per_m_K2_s": {"300 K": 8.1, "600 K": 22, "900 K": 38}, "doping_at_that_power_factor_per_cm3": {"300 K": 1e+20, "600 K": 4e+20, "900 K": 8e+20}, "seebeck_coefficient_at_that_power_factor_microvolt_per_K": {"300 K": -134, "600 K": -131, "900 K": -143}, "gap_of_these_bands_eV": 2.08}, "ground_state": {"method": "r²SCAN+rVV10", "program": "dft", "energy_above_hull_meV_per_atom": 0, "magnetic_order": "none"}, "notes_on_the_results": {"notes": ["The bands are r²SCAN's, corrected by a fit to HSE06's own levels at 61 k-points. Near the edges the fit misses a point that is left out of it by about 4 meV, on average.", "The bands have a gap of 2.08 eV, against a gap of 0.78 eV in r²SCAN with spin–orbit coupling.", "Within 0.3 eV of their bottom, the conduction bands have minima at a point near k = (0.36, 0, −0.38) (2 valleys). Here k is in the reciprocal axes of the conventional cell. Valleys with a barrier of under 15 meV between them count as one.", "The remaining notes are on the crystal's structure and ground state.", "In our tests on compounds of Rh, Ir, Pd, Pt or Au with oxygen or a halogen, so narrow a gap in r²SCAN+rVV10 was typically 45 to 65% narrower than HSE06's, which may itself be too wide."]}, "run_times": {"this_property": ["r²SCAN single point, 2 runs (6 atoms): 5 s (72 k-points) and 10 s (294 k-points) on 4 vCPUs (AMD EPYC).", "r²SCAN single point with band energies (6 atoms, 160 k-points, bands at 274 k-points): 7 s on 16 vCPUs (AMD EPYC).", "r²SCAN single point with band energies, 2 runs (6 atoms, 160 k-points): 9 s (bands at 22 k-points) and 10 s (bands at 38 k-points) on 4 vCPUs (AMD EPYC).", "r²SCAN+SOC single point with band energies, 6 runs (6 atoms, 144 k-points): from 6 s (bands at 18 k-points) to 15 s (bands at 117 k-points) on 16 vCPUs, summing to 57 s.", "Gaussian-process model of a hybrid's correction to the bands, 3 runs: 2 s each on 4 vCPUs (AMD EPYC), summing to 6 s.", "HSE06+SOC single point with band energies, 2 runs (6 atoms, 50 k-points, light settings): 26 s (bands at 19 k-points) and 30 s (bands at 24 k-points) on 16 vCPUs (AMD EPYC).", "BoltzTraP2, band interpolation and Boltzmann transport (6 atoms, 8 bands, 377 irreducible k-points): 30 s on 4 vCPUs (AMD EPYC).", "BoltzTraP2, band interpolation and search for valleys (6 atoms, 8 bands, 377 irreducible k-points): 23 s on 4 vCPUs (AMD EPYC).", "Together these used 38 vCPU-minutes."]}}